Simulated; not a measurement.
{"material": "amorphous Hf oxynitride with 50% N", "nominal_atomic_percent": {"Hf": 38.46, "N": 30.77, "O": 30.77}, "how_its_cells_were_made": "The learned potential PET-MAD-S 1.6 cooled 6 melts of about 104 atoms (starting temperature 4400 to 4500 K) at 96 to 300 K/ps, with its pressure corrected to DFT's, to 45% of their starting temperature, and then to 300 K in a few ps. VASP, in r²SCAN+rVV10 without spin, then relaxed each glass's atoms and volume at 0 K. Springs kept the hot anions from pairing. So fast a quench leaves more disorder than a real glass has, and the composition may really crystallise or unmix.", "cell": "Number 6 of 6. One cell's values scatter about the glass's.", "atoms_in_the_cell": {"Hf": 40, "N": 32, "O": 32}, "structure": {"method": "A learned potential's quench, last relaxed in r²SCAN+rVV10 by our DFT code.", "cubic_cell_side_angstrom": 11.03, "positions_angstrom": {"Hf": [[8.44, 2.28, 7.23], [10.58, 6.17, 6.52], [9.72, 4.13, 1.48], [6.66, 3.41, 10.85], [1.75, 9.02, 2.74], [4.79, 2.93, 3.96], [4.43, 9.19, 4.69], [9.23, 1.51, 10.47], [7.88, 6.96, 0.73], [7.38, 7.9, 5.42], [5.05, 6.04, 6.52], [2.17, 9.58, 10.37], [10.77, 0.48, 2.42], [2.32, 3.06, 6.42], [2.11, 5.96, 3.91], [1.6, 6.45, 0.7], [7.59, 9.79, 2.56], [3.39, 3.86, 0.88], [5.05, 9.02, 8.0], [0.17, 0.63, 7.93], [3.34, 1.4, 9.73], [6.23, 0.28, 9.99], [7.9, 2.04, 3.24], [9.9, 6.78, 3.2], [5.99, 5.53, 2.78], [10.43, 6.8, 9.48], [9.83, 10.76, 5.28], [8.87, 9.51, 8.04], [7.61, 5.91, 8.31], [5.18, 6.19, 10.47], [10.1, 9.38, 0.34], [4.8, 8.82, 0.83], [1.8, 8.37, 6.83], [0.28, 3.76, 9.61], [2.07, 0.53, 4.66], [4.93, 1.03, 6.87], [10.92, 3.16, 4.36], [8.21, 4.62, 5.03], [3.34, 4.43, 8.73], [4.57, 0.78, 1.67]], "N": [[8.99, 8.43, 1.92], [0.83, 7.23, 2.55], [5.3, 10.12, 6.25], [5.29, 5.39, 8.54], [2.3, 3.12, 10.32], [6.0, 7.2, 1.4], [8.77, 0.06, 3.56], [10.21, 2.26, 8.72], [8.04, 2.79, 1.07], [6.75, 3.74, 3.76], [10.88, 5.43, 0.03], [6.38, 8.84, 3.87], [0.43, 10.26, 3.94], [8.89, 2.51, 5.08], [3.64, 10.65, 0.25], [5.12, 8.24, 10.05], [4.76, 0.07, 8.73], [3.18, 5.65, 10.53], [6.54, 7.47, 7.27], [3.69, 1.82, 5.29], [7.39, 5.48, 10.3], [8.29, 5.68, 2.21], [0.87, 1.49, 6.11], [9.21, 0.38, 7.15], [3.65, 2.47, 8.0], [5.04, 1.95, 11.01], [0.8, 10.17, 1.17], [9.04, 6.62, 5.06], [5.32, 4.58, 1.04], [10.55, 4.83, 3.26], [7.46, 1.88, 9.45], [1.07, 6.94, 5.43]], "O": [[10.65, 2.69, 0.25], [3.64, 2.43, 2.39], [8.97, 8.03, 10.22], [3.28, 7.7, 3.68], [1.42, 4.21, 7.96], [1.14, 1.7, 3.27], [0.19, 9.67, 7.14], [10.26, 4.33, 5.97], [9.2, 7.38, 7.81], [5.95, 1.24, 3.16], [3.53, 10.46, 3.2], [2.89, 8.91, 8.53], [9.89, 2.38, 2.69], [7.12, 9.86, 8.83], [1.64, 0.26, 9.35], [8.78, 9.23, 5.94], [6.23, 10.42, 1.06], [6.4, 6.08, 4.92], [0.78, 7.03, 8.08], [1.75, 4.05, 4.76], [6.59, 1.92, 6.6], [2.56, 9.82, 5.58], [3.97, 7.72, 6.41], [4.24, 4.93, 3.8], [0.63, 8.09, 10.56], [9.83, 5.1, 8.55], [3.5, 4.82, 6.62], [9.93, 10.53, 9.57], [2.82, 8.22, 0.96], [9.16, 0.06, 0.93], [7.62, 4.44, 6.95], [2.19, 5.0, 2.0]]}}, "density": {"method": "The volume that VASP's r²SCAN+rVV10 gave after the learned potential's quench.", "known_error": "It was 4% from the measured density (root mean square) in 45 oxide glasses and dense films.", "g_per_cm3": 10.0}, "thermal_conductivity": {"method": "Calculated by the harmonic theory of Allen and Feldman, in r²SCAN+rVV10 without spin, by our plane-wave PAW DFT code. That relaxed the cell's atoms again at its volume, to 0.003 eV/Å, and found its force constants by perturbation theory, at 500 eV and Γ. They were interpolated to 4×4×4 wavevectors, with the long-ranged forces of the Born charges. A mode's diffusivity sums its couplings to the others by the heat flux, and we gave that sum's delta function a Gaussian's standard deviation of 1.1 meV, which is four spacings of the lower half of the modes. The modes have Bose–Einstein statistics, and the structure is frozen at every temperature. Anharmonicity, the long free paths of sound waves, any electrons' heat and a film's interfaces are left out.", "known_error": "It usually reads low, and it failed its check on films. For about 55 bulk oxide glasses at room temperature, it gave a median 0.8 of the measured value, and 0.65 to 1.1 for eight in ten. About a quarter of those were measured as diffusivities, which we multiplied by our own heat capacities. For 19 oxide and nitride films the median was 0.8 too, but that range was 0.5 to 1.6, and it predicted the changes between one laboratory's films no better than assuming none. In–Zn and In–Ga–Zn oxides read 0.45 to 0.75, and no oxide of Hf or Zr could be checked. Other temperatures are nearly unchecked, and the cold values can be much lower still, as Si₃N₄'s was at 100 K.", "at_300_k_w_per_m_k": 0.809, "along_x_y_and_z_at_300_k_w_per_m_k": [0.778, 0.817, 0.833], "by_temperature_w_per_m_k": {"100 K": 0.418, "150 K": 0.558, "200 K": 0.668, "250 K": 0.75, "300 K": 0.809, "400 K": 0.885, "500 K": 0.928, "600 K": 0.954}}, "dielectric_response": {"method": "Perturbation theory in r²SCAN+rVV10 by our DFT code, on a shifted 2×2×2 mesh, with the ions' part from the harmonic modes at Γ. One soft mode can dominate that part in a cell.", "known_error": "These weren't themselves checked against measurements. In 356 oxide cells both constants were a median 2% above those of a method in VASP, whose static constant erred by about 25% against measured oxides. That one was 1.6 to 1.8 times too high for five of nine films with much La or Zr, and only 0.4 to 0.6 of the four highest measured constants, those of Nb₂O₅, SrTa₂O₆, LaLuO₃ and a bismuth borate.", "electronic_dielectric_constant": 6.02, "static_dielectric_constant": 25.8, "mean_born_charges_e": {"Hf": 4.85, "N": -3.32, "O": -2.74}}, "notes_on_the_results": {"remarks": ["2 of the 6 melts showed Bragg peaks at first, and ended amorphous only when cooled again, faster."]}, "run_times": ["r²SCAN+rVV10 relaxation, perturbation theory with a field and Allen–Feldman sums in our DFT code (104 atoms): 923 s on 16 vCPUs (AMD EPYC)."]}